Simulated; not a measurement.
{"formula": "CrSnAsO6", "space_group": "P4_2nm", "property": "orbital make-up of the electronic states", "method": {"name": "r²SCAN+U (U = 1 eV on Cr), with Löwdin's projections of the states", "program": "our DFT code", "known_error": "In our tests on eleven compounds of Cr to Ni, VASP's U, which acts on other orbitals than our DFT code's, gave the d states 1 to 9 points more of the valence edge, in one made the lowest empty state another band's, and moved the d states' centre up by up to 0.4 eV and the anion's p down by up to 0.6 in the five where those were compared, while another choice of orbitals often changes a share by 10 to 60% of itself."}, "notes": ["Our DFT code projects the states on free atoms' orbitals, made orthogonal by Löwdin's method, and our own script averages over energy, so counts and shares are approximate.", "A shell's centre is the mean energy of the middle 80% of its filled states, over all its element's atoms, and its marks are the means around their 10% and 90% points. Its count includes its share of the bonds, so a formally empty shell has one too.", "What a shell has below the lowest energy that is counted, as in the 2s bands of N, O and F, is left out, so its count can be short.", "Energies are from the valence-band top, and states are counted down to −12 eV, or −17 for Sn 5s and As 4s. A shell may have gaps between its marks, so its centre is a mean and needn't be a level. Weight in a distant band can pull a mark far out, and the centre too.", "The U lowers the filled states of the shell that it acts on and raises the empty ones, so these figures depend on its size.", "The shares of the highest filled and the lowest empty state are means over any states that are degenerate with them. Those within 0.3 eV can differ, since a flatter band nearby can outweigh that state.", "The rest of the states lies in shells that aren't named, such as most elements' outer s, or in no orbital, as between the atoms. Most metals' empty p shells aren't projected on, so their neighbours' counts and shares take in part of that weight.", "These states are calculated without spin–orbit coupling, which would split Sn 5p.", "The remaining notes are on the crystal's structure and ground state.", "In our tests on oxides, the gap in r²SCAN with a U missed measured ones by 0.5 eV on average, and was about as often too wide as too narrow.", "r²SCAN+U can choose the wrong magnetic order, or give one to a crystal that really has none."], "structure": {"cell": {"a": 4.548, "c": 8.997}, "sites": [["Cr", "2a", 0, 0, 0], ["Sn", "2a", 0, 0, 0.3315], ["As", "2a", 0, 0, 0.6657], ["O", "4c", 0.1824, 0.1824, 0.8229], ["O", "4c", 0.1912, 0.1912, 0.5134], ["O", "4c", 0.2111, 0.2111, 0.1623]], "relaxed_in": "r²SCAN+U (U = 1 eV on Cr)", "starting_structure": "a calculated one from the Alexandria database"}, "values": {"filled_shells": {"Cr 3d": {"electrons_per_atom": 4.0, "centre_eV": -2.2, "lower_mark_eV": -5.5, "upper_mark_eV": -0.2}, "Sn 5s": {"electrons_per_atom": 0.6, "centre_eV": -7.48, "lower_mark_eV": -10.0, "upper_mark_eV": -4.2}, "Sn 5p": {"electrons_per_atom": 0.9, "centre_eV": -5.12, "lower_mark_eV": -7.8, "upper_mark_eV": -2.7}, "As 4s": {"electrons_per_atom": 0.7, "centre_eV": -10.45, "lower_mark_eV": -11.0, "upper_mark_eV": -7.8}, "As 4p": {"electrons_per_atom": 1.2, "centre_eV": -6.38, "lower_mark_eV": -7.7, "upper_mark_eV": -4.2}, "O 2p": {"electrons_per_atom": 5.0, "centre_eV": -3.53, "lower_mark_eV": -7.1, "upper_mark_eV": -1.2}}, "shares_within_0.3_eV_of_the_valence_band_top_percent": {"Cr 3d": 49, "O 2p": 47, "the rest": 3}, "shares_within_0.3_eV_of_the_conduction_band_bottom_percent": {"O 2p": 24, "As 4s": 22, "Sn 5s": 19, "Cr 3d": 1, "the rest": 34}, "shares_of_the_highest_filled_state_percent": {"O 2p": 51, "Cr 3d": 46, "the rest": 2}, "shares_of_the_lowest_empty_state_percent": {"As 4s": 22, "O 2p": 21, "Sn 5s": 20, "the rest": 37}}, "ground_state": {"method": "r²SCAN+U", "program": "our DFT code", "energy_above_hull_meV_per_atom": 28, "magnetic_order": "antiferromagnetic"}, "run_times": {"this_property": ["Our DFT code, r²SCAN+U single point with density of states (36 atoms, 54 k-points, 504-point k-mesh for the density of states, spin-polarised): 7.7 min on 16 vCPUs (AMD EPYC)."]}}